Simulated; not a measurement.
{"formula": "KGaBr4", "space_group": "R3c", "property": "surface energy and band edges", "of": {"face": "(1 0 -1 1)", "terminations": ["Br, with Br at 1.07 Å, Br at 1.31 Å, Br at 1.62 Å, Ga (out of GaBr) at 1.80 Å and K at 2.01 Å beneath it as cut", "Br (out of GaBr), with Br at 0.86 Å, Br at 1.25 Å, K at 1.46 Å, Ga at 1.63 Å, Br at 1.94 Å, Br at 2.17 Å, Br at 2.30 Å, KGa at 3.03 Å, 2 Br at 3.57 Å, K at 3.69 Å, GaBr at 3.94 Å and Br at 4.08 Å beneath it as cut"]}, "method": {"name": "r²SCAN+rVV10 on a slab", "program": "dft"}, "notes": ["The cut isn't flat, but goes round some atoms.", "The cut breaks 8.7 K–Br (3.27 to 3.73 Å) bonds per nm², for the two new faces together.", "The slab's two sides differ, so its energy and stress are their means, and any pair of numbers is in the order of the terminations.", "The slab is bare and stoichiometric. A learned potential (PET-OMat) chose its cut.", "The remaining notes are on the crystal's structure and ground state.", "The gap of a halide in r²SCAN+rVV10 is typically 25 to 35% too narrow, by our tests."], "caution": "Some of these results are doubtful; see the notes after them.", "structure": {"cell": {"a": 21.705, "c": 8.762}, "sites": [["K", "18b", 0.0077, 0.2116, 0], ["Ga", "18b", 0.0114, 0.2015, 0.517], ["Br", "18b", 0.0352, 0.12, 0.3968], ["Br", "18b", 0.0485, 0.4905, 0.3282], ["Br", "18b", 0.0662, 0.3884, 1.0015], ["Br", "18b", 0.1933, 0.4414, 0.3487]], "relaxed_in": "r²SCAN+rVV10", "starting_structure": "a calculated one from the Materials Project", "slab": {"atoms": 108, "thickness_A": 23.8, "surface_cell": {"a": 12.87, "b": 12.87, "gamma": 115.0}}}, "values": {"mean_surface_energy_J_per_m2": null, "ionisation_energy_eV": null, "electron_affinity_eV": null}, "ground_state": {"method": "r²SCAN+rVV10", "program": "dft", "energy_above_hull_meV_per_atom": 0, "magnetic_order": "none"}, "notes_on_the_results": {"notes": ["As cut, the slab has an electric field inside, from a polar cut or from charge that passes between its sides, and it wasn't relaxed. Another termination of this face needn't have one. Such a field tilts a slab's levels, and makes its energy depend on its thickness. So its figures are unreliable, and none is given as a value."], "on_the_method": {"known_error": "None applies, since it gives no value."}}, "run_times": {"this_property": ["The learned potential PET-OMat, first guess at the structure, which DFT may not use (36 atoms): 12 s on 4 vCPUs (AMD EPYC).", "The learned potential PET-OMat, screening and relaxations of candidate slabs, 5 runs: from 79 s (at most 128 atoms, 1 face) to 7.5 min (at most 128 atoms, 12 faces) on 16 vCPUs (AMD EPYC), summing to 16 min.", "r²SCAN+rVV10 relaxation in a fixed cell, 2 runs (36 atoms, 4 k-points, cell with vacuum): 2.1 min (6 steps) and 2.1 min (5 steps) on 4 vCPUs (Intel Xeon 6975P-C).", "r²SCAN+rVV10 relaxation in a fixed cell, 4 runs (cell with vacuum): from 31 s (72 atoms, 4 k-points, 4 steps) to 5.0 min (180 atoms, 2 k-points, 7 steps) on 16 vCPUs (AMD EPYC), summing to 8.1 min.", "r²SCAN+rVV10 relaxation in a fixed cell, 2 runs (2 k-points, cell with vacuum): 5 s (72 atoms, 5 steps) and 8 s (108 atoms, 6 steps) on one H100 GPU.", "r²SCAN+rVV10 single point, 9 runs: from 17 s (36 atoms, 2 k-points, cell with vacuum) to 4.2 min (36 atoms, 18 k-points) on 4 vCPUs, summing to 11 min.", "r²SCAN+rVV10 single point, 4 runs (cell with vacuum): from 37 s (72 atoms, 6 k-points) to 2.6 min (180 atoms, 3 k-points) on 16 vCPUs, summing to 5.9 min.", "r²SCAN+rVV10 single point, 6 runs (cell with vacuum): from 4 s (72 atoms, 3 k-points) to 8 s (180 atoms, 3 k-points) on one H100 GPU, summing to 32 s.", "r²SCAN+rVV10 single point with band energies, 3 runs (cell with vacuum): from 1.8 min (72 atoms, 6 k-points, bands at 17 k-points) to 14 min (180 atoms, 3 k-points, bands at 11 k-points) on 16 vCPUs (AMD EPYC), summing to 17 min.", "r²SCAN+rVV10 single point with band energies, 2 runs (36 atoms, bands at 1 k-point): 17 s (5 k-points) and 35 s (7 k-points) on 4 vCPUs.", "HSE06 single point (36 atoms, 5 k-points): 30 s on 32 vCPUs (AMD EPYC).", "HSE06 single point, 2 runs (36 atoms, 2 k-points, cell with vacuum): 40 to 51 s each on 16 vCPUs.", "Together these used 14 vCPU-hours and 45 s of an H100.", "These runs were for 7 cuts of its faces together."]}}